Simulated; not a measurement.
{"formula": "HfZrFe4", "space_group": "F-43m", "property": "plasma frequency and Fermi velocity", "method": {"name": "r²SCAN", "program": "The DFT code and BoltzTraP2 26.3.1", "known_error": "In our tests on 28 metals, its plasma frequencies missed the measured ones by 13% in the median and were mostly too high, most of all in the magnets Fe and FeSn, at 1.7 and 2.6 times the measured."}, "notes": ["BoltzTraP2 interpolated the bands from 84 irreducible k-points. The sums over the Fermi surface are at 300 K, without spin–orbit coupling. The plasma frequency is Drude's, unscreened. All electrons are taken to have one mean free path λ, which isn't calculated. Correlations that make electrons heavier are left out.", "These are the figures of the magnetic order that is given, and can change much with that order.", "The remaining notes are on the crystal's structure and ground state.", "r²SCAN puts the magnetic metals Cr, Fe and Co too low in energy beside many of their compounds, so one that has been made can seem unstable, most of all where that element is among its competing phases.", "r²SCAN can give a metal moments that are too large, or that the real one lacks, and can choose the wrong order."], "values": {"plasma_frequency_eV": 3.87, "rms_fermi_velocity_1e5_m_per_s": 3.93, "resistivity_times_mean_free_path_1e-16_ohm_m2": 13.6, "spin_polarisation_of_current_percent": 20}, "structure": {"cell": {"a": 7.065}, "sites": [["Hf", "4a", 0, 0, 0], ["Zr", "4c", 0.25, 0.25, 0.25], ["Fe", "16e", 0.6252, 0.6252, 0.6252]], "relaxed_in": "r²SCAN", "starting_structure": "a calculated one from the Materials Project"}, "ground_state": {"method": "r²SCAN", "program": "dft", "energy_above_hull_meV_per_atom": 3, "magnetic_order": "ferrimagnetic"}, "notes_on_the_results": {"notes": ["The mean plasma frequency is 3.00 eV for the majority spin and 2.45 eV for the minority spin, which add in squares. In these sums the two spins have 0.29 and 0.26 states per eV and atom, with root-mean-square velocities of 4.18 and 3.63 × 10⁵ m/s. With one relaxation time, the current's spin polarisation is 20%, in favour of the majority spin."]}, "run_times": {"this_property": ["r²SCAN single point with band energies, 2 runs (6 atoms, 1,024 k-points, spin-polarised): 28 s (bands at 45 k-points) and 34 s (bands at 84 k-points) on 4 vCPUs (AMD EPYC).", "r²SCAN single point with band energies (6 atoms, 1,024 k-points, bands at 320 k-points, spin-polarised): 22 s on 16 vCPUs (AMD EPYC).", "BoltzTraP2, band interpolation and Boltzmann transport, 2 runs (6 atoms, 8 bands): 7 s (45 irreducible k-points) and 7 s (84 irreducible k-points) on 4 vCPUs (AMD EPYC).", "Together these used 11 vCPU-minutes."]}}